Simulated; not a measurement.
{"subject": "Diffusion of Cl in place of Al, with one Al vacancy, along the Σ3 (111)[1-10] symmetric tilt boundary of RuAl (CsCl type)", "series": ["Vacancies, alone or with a guest, diffusing along the Σ3 (111)[1-10] symmetric tilt boundary of RuAl (CsCl type), in which the moving element changes", "Diffusion of Cl in place of Al, with one Al vacancy, along grain boundaries of RuAl (CsCl type), in which the boundary changes"], "method": "Plane-wave PAW r²SCAN, at a cutoff of 450 eV, with no spin–orbit coupling, zero-point energy, tunnelling or entropy. The periodic cell has 112 sites and one defect, 8.4 Å from its images. Its size is fixed, as are the atoms at its second boundary, 12.5 Å away. The perfect crystal's cell has 128 sites, and meshes that are about as dense. A learned potential proposed the defect's forms and the hops between them, some of several atoms at once, within about 4.5 Å of the boundary. An optimiser of ours then relaxed on r²SCAN's forces the forms that might be lowest, and the forms and saddles of the lowest routes, aiming at 0.03 eV/Å, on 6 k-points and with a Gaussian smearing of 0.25 eV. Those runs had no spin. It passed by those of the host's hops that the potential, corrected by the case's DFT results, put about 0.3 eV or more under their route's top. Hops in which atoms pass from site to site in a ring round the cell, or that take an antisite about half its width from the rest of the defect, were left out. Each relaxed hop was traced from end to end, in steps that move no atom by more than about 1 Å, so a short one may have no points but its ends and its top. No frequencies were calculated. Each energy is a single point on 39 k-points, with a search for lower electronic states, extrapolated from a smearing of 0.15 eV. There the program solves a few k-points and interpolates to the rest, and the search's trials take a coarser mesh. The other methods are such single points on r²SCAN's deciding structures, on 39 k-points, scaled to their own volume of RuAl: PBEsol (390 eV, lengths × 0.9975) and RPBE (390 eV, lengths × 1.0131). Lengths, charges and moments are r²SCAN's. A route is a chain of hops that carries Cl on without end, at least partly along the named direction, and its migration barrier is its highest point over that defect's lowest form. A guest and its vacancy or extra atom travel together, within about half the cell's width, so routes on which they part are left out. Of the host's atoms only Al was sent from site to site, so forms and routes with antisites weren't sought, though any that turned up count. They could raise or lower the barrier. Each migration barrier counts from the lowest state in its own cell, so where the boundary binds the mover it can have a higher one than the crystal and still carry more.", "known_errors": "In random cases without a gap, a second search, twice as hard and on another potential, changed the easiest direction's value by 0.03 eV on average (2% of the mean value), and by over 0.1 eV in 4 of 32, and the other direction's by 0.02 eV on average (1% of the mean value), and by over 0.1 eV in 3 of 32. In tests, mostly of metals' grain boundaries, a new search in a cell of about twice the area changed the easiest direction's value by 0.15 eV on average (8% of the mean value), and by over 0.1 eV in 7 of 12, and the other direction's by 0.13 eV on average (6% of the mean value), and by over 0.1 eV in 3 of 11. One ordered boundary or interface at 0 K isn't a real one, which is more disordered and has many routes. ", "lab_check": "Too few measurements could be compared to pass or fail our migration barriers in conducting compounds. The mean error of r²SCAN was 1.56 eV for 3 loosely measured activation energies of guests in films of TiN (205% of their size, with all of ours too high). Such measurements disagree widely, and a film may have open gaps between its grains.", "clean_boundary": {"method": "r²SCAN", "crystal": "CsCl type", "sigma": 3, "disorientation_deg": 60.0, "energy_J_m2": 1.557, "excess_volume_A": 0.43, "roomiest_hole_radius_A": 2.08, "roomiest_hole_radius_in_the_bulk_A": 1.67, "repeat_in_coincidence_cells": 1, "found_by": "A search of 1,140 trials on interatomic potentials, ranked by the learned PET-MAD, varied the grains' slide, the boundary's number of atoms and its repeat, at the crystal's composition. r²SCAN relaxed the lowest candidates, and this is the lowest of those that ended soundly, or the simplest that ties with it."}, "doubts": ["At the boundary a lone Al vacancy's lowest form has antisites in r²SCAN. Those weren't sought systematically beside the guest, so the pair may be only metastable, and its values don't compare with that vacancy's.", "Some of these results are doubtful; see the notes after them."], "in_the_perfect_crystal": [{"defect": "Cl in place of Al, with one Al vacancy", "searched": {"PET-MAD": {"starts": 20, "forms": 5, "paths": 10}, "r²SCAN": {"forms": 3, "paths": 2}}, "forms": [{"form": "A", "Cl": {"neighbours_A": {"Ru": [2.36, 2.36, 2.4], "Al": [2.65, 2.67, 2.67]}, "next_atom_beyond_those_A": 3.12, "Voronoi_volume_A3": 16.2, "from_the_nearest_Al_site_A": 1.17, "Bader_charge_e": -0.69, "moment_muB": 0.0}, "antisites": ["Ru on Al, 2.6 Å from the empty site"], "atoms_between_sites": ["Cl"], "element_of_the_empty_site": "Ru", "emptiest_Al_site_before_it_was_emptied": {"neighbours_A": {"Ru": [2.58, 2.58, 2.58, 2.58, 2.58, 2.58, 2.58, 2.58], "Al": [2.98, 2.98, 2.98, 2.98, 2.98, 2.98]}, "next_atom_beyond_those_A": 4.22, "Voronoi_volume_A3": 13.3}, "nearest_atom_to_that_site_now_A": 0.17, "Cl_to_that_A": 3.35, "host_atoms_well_off_their_sites": 1, "over_the_lowest_form_eV": {"r²SCAN": 0.0}}, {"form": "B", "Cl": {"neighbours_A": {"Ru": [2.26, 2.26, 2.26, 2.26]}, "next_atom_beyond_those_A": 3.06, "Voronoi_volume_A3": 14.5, "from_the_nearest_Al_site_A": 0.73, "Bader_charge_e": -0.49, "moment_muB": -0.0}, "emptiest_Al_site_before_it_was_emptied": {"neighbours_A": {"Ru": [2.58, 2.58, 2.58, 2.58, 2.58, 2.58, 2.58, 2.58], "Al": [2.98, 2.98, 2.98, 2.98, 2.98, 2.98]}, "next_atom_beyond_those_A": 4.22, "Voronoi_volume_A3": 13.3}, "nearest_atom_to_that_site_now_A": 2.26, "Cl_to_that_A": 2.26, "over_the_lowest_form_eV": {"r²SCAN": 0.78}}, {"form": "C", "Cl": {"neighbours_A": {"Ru": [2.3, 2.31, 2.34, 2.35]}, "next_atom_beyond_those_A": 2.75, "Voronoi_volume_A3": 13.2, "from_the_nearest_Al_site_A": 0.39, "Bader_charge_e": -0.54, "moment_muB": -0.01}, "emptiest_Al_site_before_it_was_emptied": {"neighbours_A": {"Ru": [2.58, 2.58, 2.58, 2.58, 2.58, 2.58, 2.58, 2.58], "Al": [2.98, 2.98, 2.98, 2.98, 2.98, 2.98]}, "next_atom_beyond_those_A": 4.22, "Voronoi_volume_A3": 13.3}, "nearest_atom_to_that_site_now_A": 2.28, "Cl_to_that_A": 4.52, "over_the_lowest_form_eV": {"r²SCAN": 1.53}}], "main_hops": [{"hop": 1, "between_forms": ["B", "B"], "atoms_that_move_A": [["Cl", 1.53]], "Cl_at_the_top": {"neighbours_A": {"Ru": [2.21, 2.21, 2.22, 2.22]}, "next_atom_beyond_those_A": 3.38, "Voronoi_volume_A3": 16.1, "Bader_charge_e": -0.52, "moment_muB": -0.0}, "top_over_its_two_ends_eV": {"r²SCAN": [0.28, 0.28]}, "top_over_the_lowest_form_eV": {"r²SCAN": 1.05}}, {"hop": 2, "between_forms": ["B", "C"], "atoms_that_move_A": [["Al", 3.02], ["Cl", 0.85]], "Cl_at_the_top": {"neighbours_A": {"Ru": [2.27, 2.27, 2.32, 2.33]}, "next_atom_beyond_those_A": 2.87, "Voronoi_volume_A3": 13.8, "Bader_charge_e": -0.51, "moment_muB": -0.0}, "top_over_its_two_ends_eV": {"r²SCAN": [2.87, 2.12]}, "top_over_the_lowest_form_eV": {"r²SCAN": 3.65}}], "lowest_route_in_any_direction": {"hops_in_a_repeat": 5, "repeat_A": 2.98, "highest_hop": 2, "migration_barrier_eV": {"r²SCAN": 3.65, "PBEsol": 3.26, "RPBE": 3.09}}}], "at_the_boundary": [{"defect": "Cl in place of Al, with one Al vacancy", "searched": {"PET-MAD": {"starts": 47, "forms": 28, "paths": 420}, "r²SCAN": {"forms": 13, "paths": 7, "further_tops_looked_at": 20}}, "forms": [{"form": "A", "Cl": {"height_A": 0.36, "neighbours_A": {"Al": [2.35], "Ru": [2.49, 2.5, 2.5]}, "next_atom_beyond_those_A": 2.94, "Voronoi_volume_A3": 17.9, "from_the_nearest_Al_site_A": 0.87, "Bader_charge_e": -0.75}, "emptiest_Al_site_before_it_was_emptied": {"height_A": 1.96, "neighbours_A": {"Ru": [2.52, 2.52, 2.52, 2.53, 2.56, 2.56, 2.56], "Al": [3.03, 3.03, 3.03, 3.12, 3.12, 3.12]}, "next_atom_beyond_those_A": 3.92, "Voronoi_volume_A3": 14.4}, "nearest_atom_to_that_site_now_A": 1.56, "Cl_to_that_A": 4.8, "host_atoms_well_off_their_sites": 2, "over_the_lowest_form_eV": {"r²SCAN": 0.0}}, {"form": "B", "Cl": {"height_A": 1.87, "neighbours_A": {"Ru": [2.34, 2.35, 2.35, 2.38, 2.6, 2.72, 2.73]}, "next_atom_beyond_those_A": 3.08, "Voronoi_volume_A3": 14.6, "from_the_nearest_Al_site_A": 0.27, "Bader_charge_e": -0.54}, "emptiest_Al_site_before_it_was_emptied": {"height_A": 0.0, "neighbours_A": {"Ru": [2.61, 2.61, 2.7, 2.7, 2.7, 2.7, 2.7, 2.7], "Al": [3.12, 3.12, 3.12, 3.12, 3.12, 3.12]}, "next_atom_beyond_those_A": 4.22, "Voronoi_volume_A3": 15.8}, "nearest_atom_to_that_site_now_A": 2.57, "Cl_to_that_A": 2.87, "over_the_lowest_form_eV": {"r²SCAN": 1.18}}, {"form": "C", "Cl": {"height_A": 2.36, "neighbours_A": {"Al": [2.31, 2.8], "Ru": [2.31, 2.5, 2.55]}, "next_atom_beyond_those_A": 2.98, "Voronoi_volume_A3": 16.5, "from_the_nearest_Al_site_A": 1.58, "Bader_charge_e": -0.78, "moment_muB": 0.01}, "antisites": ["Ru on Al, 2.6 Å from the empty site"], "atoms_between_sites": ["Cl", "Ru"], "element_of_the_empty_site": "Ru", "emptiest_Al_site_before_it_was_emptied": {"height_A": 1.96, "neighbours_A": {"Ru": [2.52, 2.52, 2.52, 2.53, 2.56, 2.56, 2.56], "Al": [3.03, 3.03, 3.03, 3.12, 3.12, 3.12]}, "next_atom_beyond_those_A": 3.92, "Voronoi_volume_A3": 14.4}, "nearest_atom_to_that_site_now_A": 0.3, "Cl_to_that_A": 2.77, "host_atoms_well_off_their_sites": 2, "over_the_lowest_form_eV": {"r²SCAN": 1.22}}, {"form": "D", "Cl": {"height_A": 2.15, "neighbours_A": {"Ru": [2.32, 2.38, 2.4]}, "next_atom_beyond_those_A": 2.67, "Voronoi_volume_A3": 16.9, "from_the_nearest_Al_site_A": 0.55, "Bader_charge_e": -0.58, "moment_muB": 0.0}, "antisites": ["Ru on Al, 2.5 Å from the empty site"], "element_of_the_empty_site": "Ru", "emptiest_Al_site_before_it_was_emptied": {"height_A": 1.96, "neighbours_A": {"Ru": [2.52, 2.52, 2.52, 2.53, 2.56, 2.56, 2.56], "Al": [3.03, 3.03, 3.03, 3.12, 3.12, 3.12]}, "next_atom_beyond_those_A": 3.92, "Voronoi_volume_A3": 14.4}, "nearest_atom_to_that_site_now_A": 0.23, "Cl_to_that_A": 3.8, "host_atoms_well_off_their_sites": 1, "over_the_lowest_form_eV": {"r²SCAN": 1.36}}, {"form": "E", "Cl": {"height_A": 2.03, "neighbours_A": {"Ru": [2.33, 2.38, 2.4, 2.4]}, "next_atom_beyond_those_A": 2.69, "Voronoi_volume_A3": 14.7, "from_the_nearest_Al_site_A": 0.2, "Bader_charge_e": -0.52, "moment_muB": 0.01}, "emptiest_Al_site_before_it_was_emptied": {"height_A": 1.96, "neighbours_A": {"Ru": [2.52, 2.52, 2.52, 2.53, 2.56, 2.56, 2.56], "Al": [3.03, 3.03, 3.03, 3.12, 3.12, 3.12]}, "next_atom_beyond_those_A": 3.92, "Voronoi_volume_A3": 14.4}, "nearest_atom_to_that_site_now_A": 2.31, "Cl_to_that_A": 4.22, "over_the_lowest_form_eV": {"r²SCAN": 1.8}}], "main_hops": [{"hop": 1, "between_forms": ["D", "C"], "atoms_that_move_A": [["Ru", 2.48], ["Cl", 1.08]], "Cl_at_the_top": {"height_A": 2.76, "neighbours_A": {"Ru": [2.28, 2.33, 2.38], "Al": [2.38]}, "next_atom_beyond_those_A": 2.71, "Voronoi_volume_A3": 14.9, "Bader_charge_e": -0.77, "moment_muB": 0.0}, "top_over_its_two_ends_eV": {"r²SCAN": [1.16, 1.3]}, "top_over_the_lowest_form_eV": {"r²SCAN": 2.52}}, {"hop": 2, "between_forms": ["E", "one that isn't listed"], "atoms_that_move_A": [["Al", 3.13]], "Al_at_the_top": {"height_A": 0.55, "neighbours_A": {"Ru": [2.46, 2.46, 2.54, 2.66, 2.67], "Al": [2.75]}, "next_atom_beyond_those_A": 3.07, "Voronoi_volume_A3": 18.0, "Bader_charge_e": 1.85}, "top_over_the_lowest_form_eV": {"r²SCAN": 2.66}}, {"hop": 3, "between_forms": ["E", "B"], "atoms_that_move_A": [["Al", 3.15]], "Al_at_the_top": {"height_A": 0.42, "neighbours_A": {"Ru": [2.4, 2.42, 2.59, 2.62, 2.62], "Al": [2.71]}, "next_atom_beyond_those_A": 3.11, "Voronoi_volume_A3": 17.8, "Bader_charge_e": 1.88}, "top_over_its_two_ends_eV": {"r²SCAN": [0.9, 1.51]}, "top_over_the_lowest_form_eV": {"r²SCAN": 2.7}}], "lowest_route_along_[1-10]": {"hops_in_a_repeat": 15, "repeat_A": {"[1-10]": 2.11, "[11-2]": 3.65}, "highest_hop": 3, "migration_barrier_eV": {"r²SCAN": 2.7, "PBEsol": 2.66, "RPBE": 2.66}}, "lowest_route_along_[11-2]": {"hops_in_a_repeat": 15, "repeat_A": {"[1-10]": 2.11, "[11-2]": 3.65}, "highest_hop": 3, "migration_barrier_eV": {"r²SCAN": 2.7, "PBEsol": 2.66, "RPBE": 2.66}}}], "result": {"in the perfect crystal": {"migration_barrier_eV": {"r²SCAN": 3.65, "PBEsol": 3.26, "RPBE": 3.09}}, "along [1-10]": {"migration_barrier_eV": {"r²SCAN": 2.7, "PBEsol": 2.66, "RPBE": 2.66}}, "along [11-2]": {"migration_barrier_eV": {"r²SCAN": 2.7, "PBEsol": 2.66, "RPBE": 2.66}}, "segregation_energy_eV_negative_if_bound": {"r²SCAN": -2.4, "PBEsol": -2.5, "RPBE": -2.4}, "easiest_top_over_the_lowest_state_in_the_perfect_crystal_eV": {"r²SCAN": 0.29, "PBEsol": 0.16, "RPBE": 0.26}, "easiest_direction_less_the_perfect_crystal_eV": {"r²SCAN": -0.96, "PBEsol": -0.6, "RPBE": -0.43}, "agreement": "The methods agree on the sign. In r²SCAN, PBEsol and RPBE the migration barrier is lower along the boundary. They span 0.53 eV, or 55% of the largest.", "with_the_segregation_energy_counted": {"about": "That difference plus the segregation energy is the change in the activation energy of the flux that this defect carries, while it's dilute and in equilibrium with the perfect crystal. A strongly bound one soon fills its sites, and then gains less. Another defect may carry more.", "easiest_direction_less_the_perfect_crystal_eV": {"r²SCAN": -3.36, "PBEsol": -3.1, "RPBE": -2.83}, "agreement": "The methods agree on the sign. In r²SCAN, PBEsol and RPBE that flux has a lower activation energy along the boundary. They span 0.53 eV, or 16% of the largest."}, "log10_rates": {"about": "The common logarithm of (kT/h) exp(−E/kT), per second, with that migration barrier as E. The prefactor is assumed, and entropies and correlation are left out, so it may be off by a few powers of ten. It's for a defect that is already there.", "at_100_C": {"easiest direction": {"r²SCAN": -23.6, "PBEsol": -23.0, "RPBE": -23.0, "spread": 0.6}, "perfect crystal": {"r²SCAN": -36.4, "PBEsol": -31.1, "RPBE": -28.8, "spread": 7.6}}, "at_400_C": {"easiest direction": {"r²SCAN": -7.1, "PBEsol": -6.8, "RPBE": -6.8, "spread": 0.3}, "perfect crystal": {"r²SCAN": -14.2, "PBEsol": -11.3, "RPBE": -10.0, "spread": 4.2}}}}, "structures": {"of": "Cl in place of Al, with one Al vacancy, at the boundary, relaxed in r²SCAN", "cell_A": [[8.4373, 0.0, 0.0], [4.2186, 7.3069, 0.0], [0.0, 0.0, 24.9677]], "boundary_at_z_A": 12.48, "symbols": "Ru Ru Ru Ru Ru Ru Ru Ru Al Al Al Al Al Al Al Al Al Al Al Al Ru Ru Ru Ru Ru Ru Ru Ru Ru Ru Ru Ru Ru Ru Ru Ru Ru Ru Ru Ru Ru Ru Ru Ru Ru Ru Ru Ru Ru Ru Ru Ru Ru Ru Ru Ru Ru Ru Ru Ru Ru Ru Ru Ru Ru Ru Ru Ru Al Al Al Al Al Al Al Al Al Al Al Al Al Al Al Al Al Al Al Al Al Al Al Al Al Al Al Al Al Al Al Al Al Al Al Al Al Al Al Al Al Al Cl", "lowest_form_A": [[2.11, 0.0, 1.16], [2.11, 0.0, 23.81], [4.22, 3.65, 1.16], [4.22, 3.65, 23.81], [6.33, 0.0, 1.16], [6.33, 0.0, 23.81], [8.44, 3.65, 1.16], [8.44, 3.65, 23.81], [4.22, 1.22, 0.0], [2.11, 2.44, 1.96], [2.11, 2.44, 23.01], [6.33, 4.87, 0.0], [4.22, 6.09, 1.96], [4.22, 6.09, 23.01], [8.44, 1.22, 0.0], [6.33, 2.44, 1.96], [6.33, 2.44, 23.01], [10.55, 4.87, 0.0], [8.44, 6.09, 1.96], [8.44, 6.09, 23.01], [4.22, 1.22, 2.62], [2.11, 2.42, 4.5], [2.11, -0.03, 6.25], [4.21, 1.21, 7.99], [2.11, 2.35, 9.8], [2.11, -0.76, 11.21], [2.11, 0.04, 13.49], [2.11, 2.45, 15.13], [4.22, 1.25, 16.98], [2.11, 0.02, 18.7], [2.11, 2.45, 20.46], [4.22, 1.22, 22.34], [6.33, 4.87, 2.62], [4.22, 6.08, 4.5], [4.23, 3.64, 6.28], [6.33, 4.85, 8.18], [4.14, 6.11, 9.85], [5.11, 4.18, 11.21], [4.18, 3.68, 13.46], [4.25, 6.12, 15.17], [6.33, 4.89, 16.97], [4.22, 3.67, 18.69], [4.22, 6.1, 20.47], [6.33, 4.88, 22.35], [8.44, 1.22, 2.62], [6.33, 2.43, 4.5], [6.33, -0.02, 6.23], [8.44, 1.21, 7.99], [6.33, 2.31, 9.91], [6.33, 0.01, 11.25], [6.33, 0.02, 13.63], [6.33, 2.49, 15.17], [8.44, 1.25, 16.97], [6.33, 0.02, 18.73], [6.33, 2.45, 20.47], [8.44, 1.22, 22.34], [10.55, 4.87, 2.62], [8.43, 6.08, 4.5], [8.43, 3.64, 6.28], [10.55, 4.83, 7.98], [8.52, 6.11, 9.85], [7.54, 4.18, 11.21], [8.48, 3.68, 13.46], [8.41, 6.12, 15.17], [10.55, 4.89, 17.01], [8.44, 3.67, 18.69], [8.44, 6.1, 20.47], [10.55, 4.87, 22.34], [2.11, -0.02, 3.76], [4.22, 1.21, 5.37], [2.11, 2.41, 7.1], [2.11, -0.0, 8.75], [4.14, 1.2, 10.55], [4.22, 1.26, 14.43], [2.11, 0.02, 16.16], [2.11, 2.45, 17.82], [4.22, 1.24, 19.59], [2.11, 0.01, 21.21], [4.22, 3.64, 3.77], [6.33, 4.85, 5.43], [4.23, 6.06, 7.14], [4.2, 3.62, 8.82], [4.14, 6.19, 12.61], [6.33, 4.9, 14.34], [4.22, 3.68, 16.12], [4.22, 6.12, 17.84], [6.33, 4.89, 19.6], [4.22, 3.66, 21.2], [6.33, -0.01, 3.75], [8.44, 1.21, 5.37], [6.33, 2.43, 7.15], [6.33, -0.03, 8.66], [8.51, 1.2, 10.55], [6.33, 2.36, 12.64], [8.44, 1.26, 14.43], [6.33, 0.03, 16.22], [6.33, 2.46, 17.84], [8.44, 1.24, 19.59], [6.33, 0.01, 21.22], [8.43, 3.64, 3.77], [10.55, 4.85, 5.36], [8.42, 6.06, 7.14], [8.45, 3.62, 8.82], [10.54, 4.85, 10.43], [8.52, 6.19, 12.61], [10.55, 4.93, 14.53], [8.44, 3.68, 16.12], [8.43, 6.12, 17.84], [10.55, 4.88, 19.61], [8.44, 3.66, 21.2], [2.11, 3.23, 12.12]], "top_of_the_easiest_route_A": [[2.11, 0.0, 1.16], [2.11, 0.0, 23.81], [4.22, 3.65, 1.16], [4.22, 3.65, 23.81], [6.33, 0.0, 1.16], [6.33, 0.0, 23.81], [8.44, 3.65, 1.16], [8.44, 3.65, 23.81], [4.22, 1.22, 0.0], [2.11, 2.44, 1.96], [2.11, 2.44, 23.01], [6.33, 4.87, 0.0], [4.22, 6.09, 1.96], [4.22, 6.09, 23.01], [8.44, 1.22, 0.0], [6.33, 2.44, 1.96], [6.33, 2.44, 23.01], [10.55, 4.87, 0.0], [8.44, 6.09, 1.96], [8.44, 6.09, 23.01], [4.22, 1.21, 2.61], [2.12, 2.43, 4.5], [2.13, 0.01, 6.24], [4.26, 1.2, 8.16], [2.24, 2.5, 9.9], [2.02, 0.15, 11.27], [2.11, -0.01, 13.64], [2.06, 2.44, 15.16], [4.2, 1.23, 16.98], [2.1, 0.0, 18.73], [2.1, 2.44, 20.48], [4.22, 1.22, 22.35], [6.33, 4.87, 2.61], [4.23, 6.08, 4.5], [4.23, 3.62, 6.22], [6.35, 4.85, 8.01], [4.28, 6.02, 9.97], [4.4, 3.78, 11.15], [4.23, 3.68, 13.52], [4.18, 6.13, 15.14], [6.3, 4.88, 17.0], [4.2, 3.66, 18.71], [4.21, 6.09, 20.48], [6.32, 4.87, 22.35], [8.44, 1.21, 2.61], [6.34, 2.43, 4.49], [6.33, 0.0, 6.27], [8.46, 1.23, 8.02], [6.33, 2.63, 9.99], [6.22, 0.05, 11.31], [6.26, -0.01, 13.63], [6.31, 2.42, 15.18], [8.41, 1.23, 17.0], [6.31, 0.0, 18.73], [6.32, 2.44, 20.48], [8.43, 1.22, 22.35], [10.55, 4.87, 2.61], [8.45, 6.08, 4.49], [8.46, 3.64, 6.24], [10.56, 4.87, 8.0], [8.4, 6.06, 9.81], [8.5, 3.52, 11.26], [8.42, 3.71, 13.63], [8.42, 6.12, 15.03], [10.53, 4.88, 16.97], [8.42, 3.67, 18.73], [8.43, 6.09, 20.47], [10.54, 4.87, 22.35], [2.12, -0.01, 3.75], [4.24, 1.2, 5.37], [2.14, 2.42, 7.13], [2.04, -0.07, 8.68], [2.13, 2.52, 12.58], [4.19, 1.29, 14.42], [2.09, 0.01, 16.23], [2.09, 2.44, 17.85], [4.2, 1.23, 19.6], [2.1, 0.0, 21.22], [4.23, 3.65, 3.74], [6.34, 4.86, 5.39], [4.24, 6.08, 7.1], [4.23, 3.7, 8.64], [4.19, 6.15, 12.53], [6.25, 4.85, 14.52], [4.19, 3.66, 16.17], [4.2, 6.1, 17.85], [6.31, 4.88, 19.61], [4.21, 3.66, 21.21], [6.34, -0.01, 3.76], [8.45, 1.21, 5.36], [6.34, 2.43, 7.12], [6.44, -0.05, 8.74], [8.35, 1.17, 10.52], [6.38, 2.47, 12.61], [8.4, 1.24, 14.45], [6.3, 0.01, 16.23], [6.31, 2.44, 17.86], [8.42, 1.22, 19.62], [6.32, 0.0, 21.22], [8.45, 3.65, 3.75], [10.56, 4.87, 5.36], [8.44, 6.08, 7.11], [8.47, 3.65, 8.72], [10.5, 4.92, 10.54], [7.24, 5.4, 12.06], [10.57, 4.85, 14.43], [8.41, 3.67, 16.23], [8.42, 6.1, 17.82], [10.54, 4.87, 19.6], [8.43, 3.66, 21.22], [4.1, 0.94, 10.53]]}, "notes_on_the_results": {"doubts": ["For Cl in place of Al, with one Al vacancy, at the boundary: in this narrow cell it can travel through its periodic image, by a closed row of displaced atoms or by leaving a part of itself behind, which is no lone defect's route. Such forms, and the hops whose proposed paths do so, were set aside. ", "For Cl in place of Al, with one Al vacancy, at the boundary: its route along [1-10] passes a form with an atom on another element's site, and such routes weren't sought systematically.", "For Cl in place of Al, with one Al vacancy, at the boundary: its route along [11-2] passes a form with an atom on another element's site, and such routes weren't sought systematically.", "For Cl in place of Al, with one Al vacancy, in the perfect crystal: its lowest form has an atom on another element's site, and might come apart. Such forms weren't sought systematically, so other cells may have one that was missed. In r²SCAN, at the relaxations' settings, it lies 0.61 eV under the lowest relaxed form with none, from which its barriers would be that much lower. Its routes don't pass that form, so its barriers assume equilibrium between the forms, and leaving it may take more.", "For Cl in place of Al, with one Al vacancy, in the perfect crystal: the final single point at its lowest form is magnetic, which lowers it by 0.18 eV in r²SCAN, and it wasn't relaxed in that state.", "In the perfect crystal a lone Al vacancy's lowest form has antisites in r²SCAN. Those weren't sought systematically beside the guest, so the pair may be only metastable, and its values don't compare with that vacancy's."]}, "run_times": ["search for forms and paths on the learned potential PET-MAD, 2 runs (111 atoms): 597 to 1,274 s each on 16 vCPUs (AMD EPYC, Intel Xeon).", "force constants on the learned potential PET-MAD, from which DFT's optimiser starts, 8 runs (111 atoms): 27 to 125 s each on 8 vCPUs (AMD EPYC, Intel Xeon).", "r²SCAN relaxations of forms, paths and saddles in the DFT code, 17 runs (111 atoms): 9 to 130 s each on one H100.", "search for forms and paths on the learned potential PET-MAD, 19 runs (111 to 127 atoms): 2 to 1,125 s each on 8 vCPUs (AMD EPYC, Intel Xeon).", "r²SCAN single point, with a search for lower electronic states, in the DFT code, 5 runs (111 to 112 atoms): 464 to 1,092 s each on 8 vCPUs (AMD EPYC, AMD EPYC 9755).", "r²SCAN single point, with a search for lower electronic states, in the DFT code, in which at least one calculation stopped for want of memory, 4 runs (111 atoms): 956 to 1,520 s each on 8 vCPUs (AMD EPYC 9755).", "r²SCAN single point, with a search for lower electronic states, in the DFT code, 9 runs (111 to 127 atoms): 40 to 77 s each on one H100.", "PBEsol stresses of the perfect crystal, for its lattice, in the DFT code (2 atoms): 5 s on 16 vCPUs (AMD EPYC).", "PBEsol single point, with a search for lower electronic states, in the DFT code, 4 runs (111 to 112 atoms): 409 to 722 s each on 8 vCPUs (AMD EPYC 9755, Intel Xeon).", "RPBE stresses of the perfect crystal, for its lattice, in the DFT code (2 atoms): 5 s on 16 vCPUs (AMD EPYC).", "RPBE single point, with a search for lower electronic states, in the DFT code, 4 runs (111 to 112 atoms): 401 to 1,344 s each on 8 vCPUs (AMD EPYC 9755, Intel Xeon).", "r²SCAN relaxations of forms, paths and saddles in the DFT code, 5 runs (127 atoms): 365 to 1,458 s each on 8 vCPUs (AMD EPYC 9755).", "PBEsol single point, with a search for lower electronic states, in the DFT code, 3 runs (127 to 128 atoms): 19 to 28 s each on one H100.", "RPBE single point, with a search for lower electronic states, in the DFT code, 2 runs (127 atoms): 22 to 36 s each on one H100.", "r²SCAN single point, with a search for lower electronic states, in the DFT code (128 atoms): 28 s on one H200.", "RPBE single point, with a search for lower electronic states, in the DFT code (128 atoms): 21 s on one H200."]}